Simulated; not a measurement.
{"formula": "Y2NiP", "space_group": "P2_1/m", "property": "Bader charges", "method": {"name": "r²SCAN, with Bader's analysis of the density", "program": "our DFT code", "known_error": "In our tests on over 100 crystals, our DFT code's and VASP's mean charges of an element differed by 0.01 e in the median, and by about 0.3 e at most, in perchlorates, where our DFT code's match a calculation with all the electrons."}, "notes": ["A Bader charge is not an oxidation state: in a salt it's usually smaller, and in an alloy it also counts how the atoms share the space.", "Our own script averages the atoms' charges, and gives any maximum of the density on a bond between two like atoms of a non-metal or metalloid to those atoms.", "Electrons between the atoms, as in an electride, count as an atom's unless the density has a maximum there."], "caution": "The crystal's structure or ground state is in some doubt; see the notes after the results.", "values": {"mean_charges_e": {"Y": 1.58, "Ni": -1.43, "P": -1.74}, "mean_basin_volumes_Å3": {"Y": 16.4, "Ni": 22.7, "P": 25.9}}, "structure": {"cell": {"a": 5.609, "b": 3.9, "c": 7.974, "beta": 111.02}, "sites": [["Y", "2e", 0.2218, 0.25, 0.4142], ["Y", "2e", 0.2264, 0.25, 0.9458], ["Ni", "2e", 0.6121, 0.25, 0.7763], ["P", "2e", 0.6544, 0.25, 0.2911]], "relaxed_in": "r²SCAN", "starting_structure": "a calculated one from the Alexandria database"}, "ground_state": {"method": "r²SCAN", "program": "our DFT code", "energy_above_hull_meV_per_atom": 98, "magnetic_order": "ferromagnetic", "kind_of_order_is_decided_in_this_method": false}, "notes_on_the_results": {"notes": ["The remaining notes are on the crystal's structure and ground state.", "The magnetic order is undecided, since a rougher run with opposed spins, which are slight within the atomic spheres, ended near or below parallel spins and wasn't followed up. DFT often gives a metal weak moments that the real one lacks, so this one's may not be real."]}, "run_times": {"this_property": ["Our DFT code, r²SCAN single point with Bader charges (8 atoms, 560 k-points, spin-polarised): 49 s on 16 vCPUs (Intel Xeon)."]}}